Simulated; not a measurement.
{"formula": "ScRu2Ge", "space_group": "P4/mmm", "property": "orbital make-up of the electronic states", "method": {"name": "r²SCAN, with Löwdin's projections of the states", "program": "our DFT code", "known_error": "In our tests on 61 crystals, our DFT code and VASP agreed within 0.05 eV on a centre and 1 point on a share nine times in ten, but another choice of orbitals often changes a share by 10 to 60% of itself, and typically moves a centre by 0.1 eV, or by 0.3 for an early metal's d and 0.7 for a metal's p."}, "notes": ["Our DFT code projects the states on free atoms' orbitals, made orthogonal by Löwdin's method, and our own script averages over energy, so counts and shares are approximate.", "A shell's centre is the mean energy of the middle 80% of its filled states, over all its element's atoms, and its marks are the means around their 10% and 90% points. Its count includes its share of the bonds, so a formally empty shell has one too.", "Energies are from the Fermi level, and states are counted down to −12 eV, or −17 for Sc 3d, Ge 4s and Ge 4p. A shell may have gaps between its marks, so its centre is a mean and needn't be a level. Weight in a distant band can pull a mark far out, and the centre too.", "Densities of states are of both spins, and are converged to about 5%, except beside narrow peaks and in dips. Those at the Fermi level are averaged over about 0.1 eV, so beside a steep edge they take in its tail.", "The rest of the states lies in shells that aren't named, such as most elements' outer s, or in no orbital, as between the atoms. Most metals' empty p shells aren't projected on, so their neighbours' counts and shares take in part of that weight.", "The d shell of Sc is wide enough to take in part of the neighbours' states, so its weight in the filled states and at the Fermi level can be too high."], "values": {"filled_shells": {"Sc 3d": {"electrons_per_atom": 1.9, "centre_eV": -2.48, "lower_mark_eV": -5.1, "upper_mark_eV": -0.8}, "Ru 4d": {"electrons_per_atom": 7.5, "centre_eV": -2.12, "lower_mark_eV": -4.3, "upper_mark_eV": -0.6}, "Ge 4s": {"electrons_per_atom": 1.3, "centre_eV": -9.55, "lower_mark_eV": -10.6, "upper_mark_eV": -6.7}, "Ge 4p": {"electrons_per_atom": 2.8, "centre_eV": -3.9, "lower_mark_eV": -5.6, "upper_mark_eV": -1.5}}, "states_at_the_fermi_level_per_eV_per_atom": 0.45, "mean_states_per_eV_per_atom_in_ranges_from_the_fermi_level": {"−1.5 to 0 eV": 1.06, "−0.3 to 0 eV": 0.66, "0 to 0.3 eV": 0.37, "0 to 1.5 eV": 0.27}, "shares_at_the_fermi_level_percent": {"Ru 4d": 67, "Sc 3d": 12, "Ge 4p": 9, "Ge 4s": 1, "the rest": 11}, "states_at_the_fermi_level_per_eV_per_atom_of_its_element": {"Sc 3d": 0.22, "Ru 4d": 0.6, "Ge 4s": 0.024, "Ge 4p": 0.16}}, "structure": {"cell": {"a": 4.3, "c": 3.153}, "sites": [["Sc", "1a", 0, 0, 0], ["Ru", "2e", 0, 0.5, 0.5], ["Ge", "1c", 0.5, 0.5, 0]], "relaxed_in": "r²SCAN", "starting_structure": "a calculated one from the Alexandria database"}, "ground_state": {"method": "r²SCAN", "program": "our DFT code", "energy_above_hull_meV_per_atom": 62, "magnetic_order": "none"}, "notes_on_the_results": {"notes": ["Within 1.5 eV of the Fermi level the density of states, per eV and atom and averaged over about 0.1 eV, is highest (1.83) at the lower end of that range. Within 1.5 eV of the Fermi level it is lowest (0.067) at +0.95 eV."]}, "run_times": {"this_property": ["Our DFT code, r²SCAN single point with density of states (4 atoms, 704 k-points, 4,725-point k-mesh for the density of states): 18 s on 4 vCPUs (AMD EPYC)."]}}